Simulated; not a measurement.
{"formula": "Au2AgSn", "space_group": "Fm-3m", "property": "Bader charges", "method": {"name": "r²SCAN, with Bader's analysis of the density", "program": "our DFT code", "known_error": "In our tests on over 100 crystals, our DFT code's and VASP's mean charges of an element differed by 0.01 e in the median, and by about 0.3 e at most, in perchlorates, where our DFT code's match a calculation with all the electrons."}, "notes": ["A Bader charge is not an oxidation state: in a salt it's usually smaller, and in an alloy it also counts how the atoms share the space.", "Our own script averages the atoms' charges, and gives any maximum of the density on a bond between two like atoms of a non-metal or metalloid to those atoms.", "Electrons between the atoms, as in an electride, count as an atom's unless the density has a maximum there.", "The values leave out spin–orbit coupling."], "values": {"mean_charges_e": {"Au": -0.47, "Ag": 0.23, "Sn": 0.72}, "mean_basin_volumes_Å3": {"Au": 21.1, "Ag": 16.6, "Sn": 18.2}}, "structure": {"cell": {"a": 6.757}, "sites": [["Au", "8c", 0.25, 0.25, 0.25], ["Ag", "4a", 0, 0, 0], ["Sn", "4b", 0.5, 0.5, 0.5]], "relaxed_in": "r²SCAN", "starting_structure": "a calculated one from the Alexandria database"}, "ground_state": {"method": "r²SCAN", "program": "our DFT code", "energy_above_hull_meV_per_atom": 78, "magnetic_order": "none"}, "run_times": {"this_property": ["Our DFT code, r²SCAN single point with Bader charges (4 atoms, 14×14×14 k-mesh): 13 s on 4 vCPUs (Intel Xeon)."]}}